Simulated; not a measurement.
{"formula": "SnIrO4", "space_group": "Cmmm", "property": "magnetic moments under pressure", "method": {"name": "r²SCAN, from cells of slightly less and more volume with the shape and atoms relaxed, at 0 K", "program": "The DFT code (and the DFT code for the ground state's spin–orbit coupling)", "known_error": "In our tests of r²SCAN on three strongly magnetic metals, the net moment's fall with pressure was within 12% of the measured one in two of them, but three times too small in YFe₂, and in 29 crystals whose d ln m/d ln V was 1 or more, another meta-GGA found no magnetic order in half, and typically differed by a factor of two in the rest."}, "notes": ["The values leave out spin–orbit coupling.", "The remaining notes are on the crystal's structure and ground state.", "Without a U, r²SCAN can turn an insulating oxide or halide with moments into a metal.", "The magnetic orders were compared without spin–orbit coupling, which is strong on Ir, and can change which is lowest.", "r²SCAN can give a metal moments that are too large, or that the real one lacks, and can choose the wrong order."], "structure": {"cell": {"a": 6.562, "b": 6.565, "c": 3.196}, "sites": [["Sn", "2a", 0, 0, 0], ["Ir", "2c", 0.5, 0, 0.5], ["O", "4h", 0.1966, 0, 0.5], ["O", "4i", 0, 0.3161, 0]], "relaxed_in": "r²SCAN", "starting_structure": "a calculated one from the Open Quantum Materials Database"}, "values": {"log_moment_slope_with_log_volume": null, "hydrostatic_bulk_modulus_GPa": 230}, "ground_state": {"method": "r²SCAN", "program": "The DFT code, and the DFT code for spin–orbit coupling, in r²SCAN's locally collinear form", "energy_above_hull_meV_per_atom": 94, "magnetic_order": "antiferromagnetic"}, "notes_on_the_results": {"notes": ["With 2% less and more volume (steps of 0.02 in ln V), and the shape and atoms relaxed, in the same magnetic order, the pressure changes by +4.83 and −4.36 GPa, which is a bulk modulus of 230 GPa. Each 1% of volume changes a by 0.37%, b by 0.47% and c by 0.16%.", "The remaining notes are on the crystal's structure and ground state.", "The crystal's relaxation began in space group P2/m with 6 atoms in the primitive cell, and ended within 0.03 Å of the higher symmetry of space group Cmmm.", "Spin–orbit coupling takes the ground state's density of states at the Fermi level from 0.14 to 0.29 per eV per atom.", "The run with the coupling was started afresh, and also from larger moments. The starts ended within 0.1 meV per atom of each other, and the first is given.", "With spin–orbit coupling, Ir's spin density can point many ways within each atom, and r²SCAN has no unique form for that. The run with it takes the locally collinear form, which follows the spin's direction at each point. The gap and Ir's spin can depend strongly on that choice, and on the code. The projected form, which is the DFT code's default and takes only the spin along one axis, tends to give narrower gaps, and the multicollinear form wider ones. None is known to be the most accurate."]}, "run_times": {"this_property": ["r²SCAN relaxation in a fixed cell, 7 runs (12 atoms, 640 k-points, spin-polarised): from 19 s (2 steps) to 51 s (3 steps) on 16 vCPUs (Intel Xeon), summing to 3.6 min."]}}